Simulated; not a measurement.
{"defect": "a regular Hf atom, as a place where a carrier may trap itself", "place": "3.9 Å into the amorphous HfO₂ from interface 2, the first interface of SiO₂ with HfO₂", "stack": "La-doped HfO₂/SiO₂ on Si(001)", "series": ["regular sites of one stack as traps, in a stack of La-doped HfO₂/SiO₂ on Si(001)"], "model": "The clean cell has 287 atoms and is 10.9 × 10.9 Å in the plane. It repeats 16 Å of Si, 6 Å of amorphous SiO₂, 11 Å of amorphous HfO₂ and 6 Å of amorphous SiO₂, with no vacuum. The cell is a periodic stack of 16 Å of Si(001), at its own r²SCAN lattice in the plane, and 11 Å of amorphous HfO₂, of about 9.0 g/cm³, with 6 Å of amorphous SiO₂ between them on each side. Two La atoms (1.7×10¹⁴ cm⁻²) lie at each interface of the SiO₂ with the HfO₂, as a dipole layer. The channel's two faces have 24 Si–O and 4 Si–H bonds, and 2 Si–Si between their own atoms. The film has just enough oxygen to close every shell. The learned potentials NEP89 and PET-MAD melted the film and cooled it over about 160 ps, with restraints that kept the faces' chosen bonds, the layers and a small dipole, and kept it from crystallising. It was chosen from several such quenches for a clean gap and a weak field in the channel, in r²SCAN. r²SCAN made and undid 24 defects in it, to let it settle, and relaxed its atoms and its period. A real interface has many local structures, and this is only one model.", "method": "Plane-wave PAW DFT in our DFT code, with waves that fade out about a cutoff of 510 eV and end at 561, the one k-point (¼, ¼, ¼) and 0.01 eV of Gaussian smearing. The meta-GGA r²SCAN and the screened hybrid HSE06 each relaxed all the atoms, at a fixed lattice. The learned potential PET-MAD, which knows no charge, relaxed 32 starts near this site and proposed 3 forms. Rough neutral single points, and then the relaxed states' orbitals, suggested which charges could be stable with the Fermi level between about -1.6 and 2.7 eV on HSE06's scale below. No charge past ±4 was tried, nor past ±2 in a cell that differs from the clean one only by an O atom or an added H. r²SCAN relaxed the likeliest forms, and some that were built by rule, with the charge 0 or −1. In each charge that it held, it also relaxed any new form among the lowest two that another learned potential found from those forms and 32 or more distortions. That search had two rounds, whose starts and forms are counted together, repeats included. The second had more and other distortions, and handed up to twice as many forms to r²SCAN. HSE06 relaxed the lowest of them and further starts, with the charge 0 or −1. Each charge's lowest state was then solved again, in every functional, with a free spin and a search for lower electronic states. A charge counts only if it stays at the defect. Its periodic images are removed by this study's own solution of Komsa and Pasquarello's model, with a Gaussian charge and a fitted dipole between layers of calculated permittivity, lined up at the far atoms. As a check, HSE06 relaxed each state again in a cell of twice the area, without that search. A layer's band edges are calculated apart, in the same functional on a k-mesh, and lined up by the potential at its inner atoms. They are the bulk material's, and lack a thin layer's confinement, though a monolayer's are those of the lone sheet. A crystal's have r²SCAN's shift from spin–orbit coupling, which nothing else has, and a glass's lie in the tails of its bands. No energy has vibrations or temperature.", "known_errors": "Against 10 measured levels of dangling bonds at Si and SiC under SiO₂, HSE06 was 0.58 eV off on average (28% of the gap). That failed our check, as it did no better between like cases than predicting no change. On Si its +1/0 levels were on average 0.31 eV too low (28%), and its 0/−1 levels 0.13 eV too high (12%). On SiC those of a C adatom over a second-layer C, which may not be the measured centre, were 2.01 eV too high (62%). Against 46 measured levels of main-group defects in bulk crystals, placed in the middle of such stacks' channels, HSE06 gave a value for 43, and was 0.13 eV off on average (7% of the gap). That missed our marks, but beat predicting no change between like cases. Against 24 measured levels of transition metals placed likewise, HSE06 was 0.18 eV off on average (13% of the gap). That passed our check. Against 9 measured levels in insulators, which are less surely assigned, HSE06 gave a value for 7, and was 0.54 eV off on average (8% of the insulator's calculated gap), mostly too low. That missed our marks, but beat predicting no change between like cases. Against 36 measured valence offsets at insulators, HSE06 was 0.73 eV off on average (36% of their size), mostly too low. That missed our marks, but beat predicting no change between like cases. HSE06's isotropic hyperfine couplings were a median of 22% from 9 measured ones. That missed our marks, but beat predicting no change between like cases. A 4×4 k-mesh moved r²SCAN's formation energies of seven defects by up to 0.03 eV (about 1%) in a stack on Si that is 12 Å wide, and a Si vacancy's by 0.18 eV (about 5%) in one of 11 Å. The search for forms had one round unless the method says two, and it can miss a lower one, above all in a glass. After one round, a harder search put some charge over 0.1 eV lower in r²SCAN in 18 of 70 random defects, by 0.55 eV on average (19% of those formation energies) and up to 1.3. After two, a third round did so in 8 of 50 others, by 0.47 eV on average (23% of those formation energies) and up to 1.0. A state with fewer than two unpaired electrons had our DFT code's light search for lower electronic states, and its standard one lowered none of 180 such states. In 139 defects, VASP's r²SCAN levels on the same structures differed by 0.02 eV on average (0.8% of the first layer's HSE06 gap).", "notes": ["The clean stack has this site as it stands, so the formation energies are only those of charging or reshaping it.", "None of the other charges that were tried gave HSE06 a deep level in that range. This cell can't show a shallow level.", "The defect may have further levels in its own layer's wider gap, since a charge whose orbital lies in the bands of Si can't be kept on it here."], "conventions": "Edges, levels and orbitals count from each functional's own valence edge of Si, where that layer comes nearest to the defect. A formation energy has the Fermi level there. Atoms keep their numbers in the clean stack. The near atoms' places count from the defect's centre, with z across the layers. Each is at its periodic image nearest that, so a bond may cross the cell's edge. An IAO charge is an atom's charge in our DFT code's intrinsic atomic orbitals.", "the_site_in_the_clean_stack_in_HSE06": {"atoms": [{"atom": "Hf265", "bonds_angstrom": ["O 1.976", "O 1.978", "O 2.024", "O 2.031", "O 2.234"], "iao_charge": 1.55}]}, "band_edges_eV": {"HSE06": {"Si": {"valence": 0.0, "conduction": 1.13}, "amorphous SiO₂": {"valence": -3.7, "conduction": 3.77}, "amorphous HfO₂": {"valence": -2.47, "conduction": 3.09}}, "HISS": {"Si": {"valence": 0.0, "conduction": 1.41}, "amorphous SiO₂": {"valence": -4.21, "conduction": 4.33}, "amorphous HfO₂": {"valence": -2.84, "conduction": 3.52}}, "TASK": {"Si": {"valence": 0.0, "conduction": 1.0}, "amorphous SiO₂": {"valence": -3.45, "conduction": 5.04}, "amorphous HfO₂": {"valence": -2.2, "conduction": 3.11}}, "r²SCAN": {"Si": {"valence": 0.0, "conduction": 0.76}, "amorphous SiO₂": {"valence": -3.1, "conduction": 3.26}, "amorphous HfO₂": {"valence": -1.97, "conduction": 2.47}}, "G₀W₀ from HSE06, in the bulk crystal, on HSE06's scale, with no like correction to the defect's levels": {"known_error": "G₀W₀'s edges aren't shown to be better than the hybrids'. It has no vertex terms or vibrations, its gap of Si is 1.41 eV, or 26% over the 1.12 measured at room temperature, and a start from r²SCAN made seven crystals' gaps 6 to 15% narrower.", "Si": {"valence": -0.55, "conduction": 0.86}}}, "lowest held charges as the Fermi level rises through the gap of Si": {"HSE06": ["0"], "HISS": ["0"], "TASK": ["0"], "r²SCAN": ["0"]}, "charge_states": [{"charge": "0", "formation_energy_eV": {"HSE06": 0.0, "HISS": 0.0, "r²SCAN": 0.0}, "in_HSE06": {"net_spin_moment_mu_B": 0, "atoms": [{"atom": "Hf265", "bonds_angstrom": {"O222": 1.976, "O142": 1.978, "O276": 2.024, "O161": 2.031, "O225": 2.234}, "iao_charge": 1.55, "iao_charge_in_the_clean_stack": 1.55}], "largest_move_of_a_host_atom_angstrom": {"within 5 Å": 0.0, "beyond": 0.0}, "included_correction_for_periodic_images_eV": 0.0, "near_atoms_angstrom": {"Hf265": [0.0, 0.0, 0.0], "O222": [0.8, 1.17, 1.38], "O142": [-1.06, -1.05, 1.3], "O276": [1.68, -0.6, -0.95], "O161": [-1.7, 1.08, -0.26], "O225": [-0.58, -1.58, -1.47], "O123": [0.46, 0.7, -2.97], "O226": [1.55, -2.33, 1.52], "Hf144": [-3.1, 0.18, 1.28], "Hf137": [0.92, -1.4, -2.97], "O250": [-1.79, 1.16, 2.68], "Hf220": [-0.47, -2.86, 2.07], "Hf285": [2.77, -2.23, -0.31], "Hf217": [0.3, 1.51, 3.26], "Hf153": [-1.88, 2.91, -1.06], "O186": [-0.07, 3.65, -1.19], "Hf287": [-1.38, -3.34, -1.38]}}, "change of HSE06's formation energy in a cell of twice the area, eV": 0.0}], "charges_tried_and_not_held": {"HSE06": {"−1": "an electron lay in the stack's own empty states, wholly or in part"}, "r²SCAN": {"−1": "an electron lay in the stack's own empty states, wholly or in part"}}, "run_times": ["r²SCAN relaxation in our DFT code (287 atoms): 182 s on 16 vCPUs (AMD EPYC).", "search of the defect's forms with the learned potential PET-MAD, 2 runs (287 atoms): 130 to 136 s each on 16 vCPUs (AMD EPYC, Intel Xeon).", "r²SCAN single point with a search for lower states in our DFT code (287 atoms): 214 s on 32 vCPUs (AMD EPYC).", "r²SCAN rough single points on the proposed forms in our DFT code, 2 runs (287 atoms): 92 to 146 s each on 16 vCPUs (AMD EPYC 9755, Intel Xeon).", "r²SCAN relaxation in our DFT code, 3 runs (287 atoms): 15 to 34 s each on one H100.", "relaxations with a learned potential, and not DFT, 2 runs (287 atoms): 8 to 15 s each on one shared H100.", "r²SCAN single point with a search for lower states in our DFT code (287 atoms): 21 s on one H100.", "HSE06 relaxation in our DFT code (287 atoms): 473 s on 32 vCPUs (AMD EPYC).", "HSE06 single point with a search for lower states in our DFT code (287 atoms): 79 s on one H200.", "HSE06 relaxation in our DFT code, 3 runs (287 to 574 atoms): 25 to 116 s each on one H100.", "HSE06 single point with a search for lower states in our DFT code (287 atoms): 72 s on one H100.", "HISS single point with a search for lower states in our DFT code (287 atoms): 93 s on one H100.", "HISS single point with a search for lower states in our DFT code (287 atoms): 97 s on one H200.", "TASK single point with a search for lower states in our DFT code (287 atoms): 24 s on one H100.", "TASK single point with a search for lower states in our DFT code (287 atoms): 197 s on 32 vCPUs (AMD EPYC).", "HSE06 relaxation in our DFT code (574 atoms): 92 s on one H200."]}